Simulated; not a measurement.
{"formula": "ZrSnO4", "space_group": "Cmmm", "property": "spin–orbit splittings at the band edges", "method": {"name": "r²SCAN with spin–orbit coupling", "program": "dft", "known_error": "In our tests on 11 semiconductors with no atom heavier than tellurium, r²SCAN's split-off energies were typically 5% under the measured ones (in Carrier and Wei, arXiv:cond-mat/0403409), while its gaps are usually too narrow, and its spin splittings have had only one test against measurement (Sakano et al., arXiv:1205.3005)."}, "notes": ["The bands, and so the gap, were made self-consistent with spin–orbit coupling, with no atom moved.", "The crystal has an inversion, which with time reversal keeps every level twofold, so no band's spins are split.", "The remaining notes are on the crystal's structure and ground state.", "The gap in r²SCAN is typically 20 to 30% too narrow, by our tests."], "caution": "The crystal's structure or ground state is in some doubt; see the notes after the results.", "structure": {"cell": {"a": 6.798, "b": 6.866, "c": 3.218}, "sites": [["Zr", "2a", 0, 0, 0], ["Sn", "2c", 0.5, 0, 0.5], ["O", "4h", 0.1965, 0, 0.5], ["O", "4i", 0, 0.3075, 0]], "relaxed_in": "r²SCAN", "starting_structure": "a calculated one from the Alexandria database"}, "values": {"r²SCAN_gap_without_the_coupling_eV": 2.84, "r²SCAN_gap_with_the_coupling_eV": 2.84, "valence_top_at": "Γ", "conduction_bottom_at": "Γ", "valence_spin_splitting_meV": 0, "valence_spin_splitting_coefficient_α_eV_Å": 0, "conduction_spin_splitting_meV": 0, "conduction_spin_splitting_coefficient_α_eV_Å": 0}, "ground_state": {"method": "r²SCAN", "program": "dft", "energy_above_hull_meV_per_atom": 41, "magnetic_order": "none"}, "notes_on_the_results": {"notes": ["Without the coupling, neither edge is a threefold level that lies clear of the other bands, so no split-off energy is given.", "The remaining notes are on the crystal's structure and ground state.", "Learned potentials relaxed some other structures of this formula and put them higher, and DFT didn't calculate them, so one may still be lower."]}, "run_times": {"this_property": ["r²SCAN+SOC single point with band energies (6 atoms, 128 k-points, with a search for the band edges over many further k-points): 19 s on 16 vCPUs (AMD EPYC)."]}}